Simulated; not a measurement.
{"formula": "SrCa4O5", "space_group": "C2/m", "property": "point defect", "of": {"defect": "Li on Sr's site"}, "method": {"name": "DD-RSH-CAM supercell at one k-point, with the atoms held where r²SCAN left them after a search in PBEsol, and corrected for its size", "program": "VASP 6.6.1, with our DFT code for the band gap and the permittivities, and pydefect 0.10.1 for the correction", "known_error": "Four deep acceptors' levels were 0.4 to 1.2 eV deeper than measured."}, "notes": ["Charges from +1 to −1 were calculated, in a supercell of 80 atoms whose images lie 10.9 Å apart. There, at one mean-value k-point, away from Γ, VASP relaxed ten defect structures with PBEsol, and then, with r²SCAN, the best at each charge that the defect held. A relaxation stops, often at its first step in the second functional, once it is predicted to gain under 4 meV more in the first or 8 meV in the second, and that gain is counted. One that runs out of steps may have up to 50 meV left. The size correction (after Kumagai and Oba) uses a static permittivity of 15.0 to 16.1 by axis.", "This Li has no valence electron left to give once the defect's charge is −1, so at +1 the further holes are on the host's atoms. Only the nearest neighbours are listed, so longer bonds may be left out.", "The remaining notes are on the crystal's structure and ground state.", "The gap in r²SCAN is typically 20 to 30% too narrow, by our tests."], "caution": "Some of these results are doubtful; see the notes after them.", "structure": {"cell": {"a": 11.429, "b": 3.44, "c": 8.452, "beta": 119.49}, "sites": [["Sr", "2a", 0, 0, 0], ["Ca", "4i", 0.1979, 0, 0.7962], ["Ca", "4i", 0.399, 0, 0.5952], ["O", "2c", 0, 0, 0.5], ["O", "4i", 0.2039, 0, 0.3082], ["O", "4i", 0.3951, 0, 0.1074]], "relaxed_in": "r²SCAN", "starting_structure": "a calculated one from the Alexandria database"}, "values": {"host_band_gap_eV": 6.85, "stable_charges": [1, 0, -1], "further_charges_may_be_stable": true, "transition_levels": [{"charges": "+1/0", "above_valence_band_eV": 1.18, "below_conduction_band_eV": 5.67}, {"charges": "0/-1", "above_valence_band_eV": 1.83, "below_conduction_band_eV": 5.02}]}, "ground_state": {"method": "r²SCAN", "program": "our DFT code", "energy_above_hull_meV_per_atom": 20, "magnetic_order": "none"}, "notes_on_the_results": {"notes": ["VASP then ran DD-RSH-CAM on three of the defect's structures and on the perfect cell, with the atoms held. Those are the states that were stable in r²SCAN or might become so, and the hybrid hasn't tested any other charge. The valence-band top is the perfect cell's highest level, moved by r²SCAN's step from its k-point to the true top, and the gap of 6.8 eV is DD-RSH-CAM's by our DFT code. DD-RSH-CAM's share of exact exchange falls from 100% at short range to 28% at long range, which is the inverse of the crystal's electronic permittivity, and is half way between at 0.3 Å.", "As the Fermi level rises through the gap, the defect's charge goes from +1 to 0, then −1. (+1/0) lies 1.18 eV above the valence-band top and 5.67 eV below the conduction-band bottom. (0/−1) lies 1.83 eV above the valence-band top and 5.02 eV below the conduction-band bottom.", "Counting from the valence-band top, the study from r²SCAN's energies, in HSE06's gap of 5.2 eV, has (0/−1) at 0.91 eV. That puts (0/−1) 4.25 eV below HSE06's conduction-band bottom. That study's energy at a charge of 0 isn't plain r²SCAN's, whose self-interaction tends to spread a carrier. The trapped hole's energy is taken from its orbital, as calculated in the same structure without that carrier.", "At a charge of −1, it has 4 O at 2.19 to 2.57 Å, where Sr had 6 O at 2.50 Å (of which 2 O are now 2.79 Å away), and lies 0.3 Å off the site. At a charge of 0, with one unpaired electron and 87% of the atoms' spin on one O, it has 3 O at 2.04 to 2.21 Å, where Sr had 6 O at 2.50 Å (of which 3 O are now 2.83 to 3.03 Å away), and lies 0.6 Å off the site. At a charge of +1, it has 5 O at 1.96 to 2.46 Å, where Sr had 6 O at 2.50 Å (of which 1 O is now 2.81 Å away), and lies 0.4 Å off the site, and one O atom has moved 1.2 Å towards the defect's site, and two O have formed a bond of 1.55 Å.", "At a charge of +1, DD-RSH-CAM leaves a force of 1.2 eV/Å, net of any in the perfect cell, on an atom, so that state might gain up to some tenths of an eV by relaxing. With self-interaction taken out, the study in r²SCAN traps a hole 0.91 eV from the valence-band top, at a charge of 0. Methods can differ by half an eV or more on such a carrier, even on one structure.", "No starting structure put a second hole into the first one's distortion, so a state with two may lie lower than any here, which would deepen its level or add one.", "In the study in r²SCAN, the last hole at a charge of +1 is bound hardly more deeply, if at all, than one that traps itself in the perfect crystal, which gains 0.26 eV with its self-interaction avoided. So it may belong or pass to the host, and that charge may not be stable. In our tests on nine oxides of Zn, Cd or main-group metals, DD-RSH-CAM's gap was always wider than the measured one, by 0.7 eV on average. So this gap may be too wide, and levels may lie nearer one edge or both than is given."]}, "run_times": {"this_property": ["Our DFT code, r²SCAN DFPT permittivity and Born charges with their ground state (10 atoms, 81 k-points, further k-points of its own for the field's response): 9 s on 16 vCPUs (AMD EPYC).", "Our DFT code, RPA@r²SCAN dielectric matrix at one q-point with its ground state (10 atoms, 3 k-points, 1,298 empty bands, 150 eV screening cutoff): 12 s on 16 vCPUs (AMD EPYC).", "Our DFT code, DD-RSH-CAM single point (10 atoms, 36 k-points): 21 s on 16 vCPUs (AMD EPYC).", "Our DFT code, r²SCAN single point (10 atoms, 81 k-points): 8 s on 4 vCPUs (AMD EPYC).", "Our DFT code, HSE06 single point (10 atoms, 36 k-points): 27 s on 16 vCPUs (AMD EPYC).", "Our DFT code, r²SCAN single point with band energies (10 atoms, 144 k-points, bands at 4 k-points): 10 s on 4 vCPUs (AMD EPYC).", "Our DFT code, r²SCAN DFPT Γ-point phonons, permittivity and Born charges with their ground state (10 atoms, 81 k-points, further k-points of its own for the field's response): 19 s on 16 vCPUs (AMD EPYC).", "pydefect, finite-size charge corrections, 19 runs: 2 to 3 s each on 4 vCPUs, summing to 41 s.", "Its runs, timed or not, include those on the perfect crystal, and the semilocal search for the defect's structures."]}}